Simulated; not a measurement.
{"formula": "Sc3GeS2", "space_group": "Immm", "property": "electron–phonon coupling and superconductivity", "method": {"name": "Harmonic phonons and their coupling to the electrons by linear response in r²SCAN, without spin–orbit coupling, and then the isotropic Eliashberg equations, with an assumed μ* of 0.13, the conventional value (arXiv:cond-mat/9604124), which we take at the phonons' root mean square energy", "program": "dft", "known_error": "In our tests on 39 superconductors it gave 0.3 to 5.5 times the measured transition temperature, and typically 1.3 times, on 20 its λ was typically 1.5 times the value inferred from experiment, and a few metals that hardly superconduct, or don't, got transitions of up to 12 K."}, "notes": ["The mesh of phonons stands for a supercell 11 Å wide. The electrons' smearing of 0.4 eV, with which the phonons were calculated, can hide a weak charge-density wave. For the sums over the Fermi surface, the phonons and their coupling were interpolated onto a much denser mesh.", "A transition temperature of zero means that none was found down to 0.1 K."], "caution": "Some of these results are doubtful; see the notes after them.", "structure": {"cell": {"a": 3.76, "b": 5.318, "c": 11.309}, "sites": [["Sc", "2a", 0, 0, 0], ["Sc", "4i", 0, 0, 0.3337], ["Ge", "2d", 0.5, 0, 0.5], ["S", "4j", 0.5, 0, 0.1669]], "relaxed_in": "r²SCAN", "starting_structure": "a calculated one, made by putting other elements into a structure from the Materials Project or the Crystallography Open Database and relaxing it with the learned potential PET-OMat"}, "values": {"electron_phonon_coupling_lambda": 0.24, "lambda_by_the_element_that_moves": {"Sc": 0.12, "Ge": 0.04, "S": 0.08}, "three_lowest_branches_share_of_lambda_percent": 14, "most_strongly_coupled_share_of_the_zone_that_gives_half_of_lambda_percent": 41, "superconducting_temperature_K": 0.0, "superconducting_temperature_at_other_mu_star_K": {"0.10": 0, "0.16": 0}, "superconducting_temperature_anisotropic_K": 0.0, "sommerfeld_coefficient_with_phonon_enhancement_mJ_per_K2_per_mol_of_formula_units": 5.0, "states_of_both_spins_at_fermi_level_per_eV_per_atom": 0.29, "plasma_energy_eV": 4.1, "root_mean_square_fermi_speed_1e6_m_per_s": 0.66, "coupling_weighted_logarithmic_mean_phonon_energy_meV": 25, "coupling_weighted_root_mean_square_phonon_energy_meV": 28, "lambda_times_mean_square_phonon_energy_meV2": 180, "phonon_energy_below_which_half_of_lambda_lies_meV": 28, "highest_phonon_energy_meV": 37}, "ground_state": {"method": "r²SCAN", "program": "dft", "energy_above_hull_meV_per_atom": 0, "magnetic_order": "none"}, "notes_on_the_results": {"notes": ["With an eighth of the points on the mesh for the Fermi surface, λ comes out within 1%. The full mesh's density of states is within 3% of the converged one. The phonons' own mesh wasn't refined. The phonons were calculated directly at none of the wavevectors that would double the primitive cell, so an instability there could be missed."]}, "run_times": {"this_property": ["r²SCAN single point, 2 runs (6 atoms): 5 s (72 k-points) and 8 s (960 k-points) on 4 vCPUs.", "r²SCAN relaxation (6 atoms, 320 k-points, 4 steps): 8 s on 4 vCPUs (AMD EPYC 9R45).", "r²SCAN DFPT electron–phonon coupling with its ground state, Boltzmann resistivity and Eliashberg equations (6 atoms, 243 k-points, 9-point q-mesh, 4,608-point fine k- and q-mesh): 81 min on 16 vCPUs (Intel Xeon).", "Together these used 22 vCPU-hours."]}}